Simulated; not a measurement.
{"formula": "YAg", "space_group": "Pnma", "property": "Bader charges", "method": {"name": "r²SCAN, with Bader's analysis of the density", "program": "our DFT code", "known_error": "In our tests on over 100 crystals, our DFT code's and VASP's mean charges of an element differed by 0.01 e in the median, and by about 0.3 e at most, in perchlorates, where our DFT code's match a calculation with all the electrons."}, "notes": ["A Bader charge is not an oxidation state: in a salt it's usually smaller, and in an alloy it also counts how the atoms share the space.", "Our own script averages the atoms' charges, and gives any maximum of the density on a bond between two like atoms of a non-metal or metalloid to those atoms.", "Electrons between the atoms, as in an electride, count as an atom's unless the density has a maximum there."], "values": {"mean_charges_e": {"Y": 1.59, "Ag": -1.59}, "mean_basin_volumes_Å3": {"Y": 18.1, "Ag": 31.3}}, "structure": {"cell": {"a": 7.327, "b": 4.822, "c": 5.593}, "sites": [["Y", "4c", 0.1858, 0.25, 0.1505], ["Ag", "4c", 0.0332, 0.25, 0.6479]], "relaxed_in": "r²SCAN", "starting_structure": "a calculated one from the Alexandria database"}, "ground_state": {"method": "r²SCAN", "program": "our DFT code", "energy_above_hull_meV_per_atom": 21, "magnetic_order": "none"}, "notes_on_the_results": {"notes": ["The remaining notes are on the crystal's structure and ground state.", "The crystal lies 21 meV per atom above another structure of this formula, a measured one (COD 1509564) in space group Pm-3m."]}, "run_times": {"this_property": ["Our DFT code, r²SCAN single point with Bader charges (8 atoms, 448 k-points): 17 s on 4 vCPUs (AMD EPYC)."]}}